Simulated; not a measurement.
{"title": "Selective deposition: binding and first reactions of MoF₆ [molybdenum hexafluoride] on 4H-SiC(0001), with one H on each top Si atom", "notation": "A star marks what is bound to the surface.", "series": [{"series": "Selective deposition: MoF₆ [molybdenum hexafluoride] on each surface", "what_changes": "the surface"}, {"series": "Selective deposition: each precursor on 4H-SiC(0001), with one H on each top Si atom", "what_changes": "the precursor"}], "method": {"slab": "The slab was cut from the bulk crystal, with 4 bilayers and an H-capped back. The lowest bilayer and its H are held. For this record DFT relaxed all but the 36 held atoms of the slab's 120 (Si₄₈C₄₈H₂₄), in a periodic cell of 10.65 by 10.65 Å at 120° (0.98 nm²) that is 30 Å high.", "dft": "Plane-wave PAW DFT, with a cutoff of 570 eV (around which the plane waves fade out), the Γ point alone, Gaussian smearing of 0.01 eV and a dipole correction. Each gas is one molecule in a box, at the same cutoff. Structures were converged on r²SCAN+rVV10's own forces, to 0.03 eV/Å unless a doubt says otherwise, by our optimiser, in which a learned potential only chooses the next point. Each energy is then a single point with a search for lower electronic states, magnetic ones included. The values in HSE06-D3(BJ), optB88-vdW and rev-vdW-DF2 are such single points on r²SCAN+rVV10's structures, and not those methods' own minima or saddles. ωB97M-V was run only where r²SCAN+rVV10 gives the slab a gap of over 1.2 eV in all the states concerned.", "search_for_poses": "Poses of the whole molecule were proposed by the learned potential PET-MAD-S 1.6.0 and another learned potential, from 240 starts and by brief heating. DFT relaxed 6 of the lowest. The bound state is the lowest that stayed whole, of those and of the reactions' own starts, and a lower one may exist.", "search_for_reactions": "The sorts of reaction were chosen by rule, from the molecule's groups and the face's sites. Each was searched with the potential PET-MAD (PET-MAD-S 1.6, learned from r²SCAN without spin), with D3(BJ) added, from many docked starts at a few sites of each kind and from the lowest poses, by climbing from half-made bonds and by driving them. A second search with a learned potential proposed further paths. DFT followed the likeliest paths of the likeliest sorts, going by their tops and by how firmly their products are held. A product is its own path's, and a lower one may lie at another site. A saddle has a negative curvature in DFT, and was followed down on both sides. No barrier was searched for between the gas, the bound state and a path's own start. A lower path, or another reaction altogether, may exist.", "warnings": "The optimiser's points go through the program's interface for dynamics, which can warn of a trajectory's energy whenever the search jumps to an unrelated structure. A real change of electronic state at a given structure shows against its single point, and is then listed as a doubt.", "states": "All of these are r²SCAN+rVV10's, unless a key names another method. An atom's number is its place in the cell, and a bonded neighbour is any atom within about 1.3 times the sum of the covalent radii, which at a saddle can be a mere contact. Energies count from the surface before the step, with any arriving gas far away. An imaginary wavenumber is from DFT's curvature along a direction that the optimiser's model gave, so its size is a lower limit. Atoms' moments are Hirshfeld's. A slab's gap and edges are those of the whole thin slab at its k-points, surface states and underside included, so they aren't the material's own. Where a molecule has no bound empty level, its LUMO is a state of its box. The dipole is the whole cell's, and is positive where its positive end is on top. Lists of vibrations hold the other atoms still, and so can give a smaller imaginary one. Positions are those of the molecule and the atoms that hold it, with the vacuum along +z."}, "known_errors": ["This method's transition states missed our check against measurements: r²SCAN+rVV10 put 18 of 19, mostly of small molecules on silicon and metals, lower against the gas than experiments do, and was off by 0.38 eV on average (76% of their mean size, or 3.7 decades in a rate at 250 °C), and rev-vdW-DF2 by 0.30 eV (59%). A second check judged r²SCAN+rVV10's mean errors by pass marks that we fixed beforehand. Its measurements are mostly of small molecules, and its desorptions mostly of weakly bound ones, near 200 K. The 55 free-energy barriers to desorption from metals were 22% off, mostly too high, which passes, but is no better than guessing one value for all (rev-vdW-DF2 was 30% off, mostly too low, and misses). Without Au and Ag r²SCAN+rVV10's error is 32%, which would miss. The 31 on bare oxides and graphite were 18% off, which passes (rev-vdW-DF2 was 29% off, and misses). The 20 prefactors of desorption were 1.5 decades off, mostly too high, which only just passes, but is no better than guessing one value for all. The 16 free-energy barriers to a first reaction on metals were 26% off, mostly too low, which misses (rev-vdW-DF2 was 26% off, mostly too low, and misses). The 14 free-energy barriers to a layer's decomposition on metals were 51% off, mostly too high, which misses, and is no better than guessing one value for all (rev-vdW-DF2 was 50% off, and misses). The worst was four times too high, in a perfect layer that left its fragments no free site, and 3 more layers gave no value. The 10 chances that a precursor reacts at a collision were 4.2 decades off, too high in 8, which misses, and is no better than guessing one value for all (rev-vdW-DF2 was 4.0 decades off, too high in 8, and misses). About half of those references are our estimates from the dose that saturates a face, whereas the calculation is for its best site. The 12 chances that H₂ or CH₄ reacts at a collision with a metal were 1.6 decades off, too high in 12, which passes (rev-vdW-DF2 was 1.0 decades off, too high in 10, and passes). The 43 full layers' densities were 27% off, which misses. On metals the outcome was right for 42 of 43 molecules that react on heating, and 18 of 27 that leave whole, which misses. Another 5 of its slowest cases hadn't ended. No rate was checked for a precursor of Mo, Ru or Hf, on a native oxide, or for any precursor on a layer.", "In r²SCAN+rVV10, 39 bound states moved by 0.02 eV on average (1% of the binding), and by 0.2 eV at most. The tops of 34 fastest reactions moved by 0.11 eV (11% of the barrier): four were lower by 0.1 to 0.5 eV, and three were higher, the worst by 0.8 and 1.2 eV. Once a slower reaction's top fell by 0.5 eV, which made it the fastest. Both searches share their potentials and their rules for sites, so they can miss the same path.", "Outside the rates, energies are electronic ones, extrapolated to no smearing, with no zero-point, thermal or entropy terms and no spin–orbit coupling. They hold for this slab and coverage, and the slab's size wasn't varied for this case.", "The face is one ideal slab, without steps, defects or impurities other than any that its description names, and it carries one such molecule in each cell.", "These are calculated steps on ideal slabs, and no forecast of whether or where a film grows, even where the methods agree. A rule that we built on such steps called 22 of 50 published cases of selective deposition rightly (44%), where always saying “no selectivity” gets 25."], "doubts": ["Some of these results are doubtful; see the notes after them."], "binding": {"value": {"quantity": "adsorption energy, which is negative where it binds. With its sign turned it's the barrier to desorption, if none lies in the way of adsorption", "eV": {"r²SCAN+rVV10": -0.23, "HSE06-D3(BJ)": -0.31, "optB88-vdW": -0.3, "rev-vdW-DF2": -0.2}, "agreement": "The slab's 4 methods with dispersion agree on the sign, and span 0.11 eV, or 48% of r²SCAN+rVV10's value."}, "relaxed_poses_above_the_lowest_in_r²SCAN+rVV10_eV": "0.00, 0.00, 0.00, 0.00, 0.00, 0.02. These are the relaxations' own energies, before any search for a lower magnetic state.", "held_by": "no bond or hydrogen bond, going by distances", "shortest_distances_Å": {"its F to the face's H": 2.64}, "states": {"the surface alone": {"bonded_neighbours_Å": {"H117": "Si93 1.49"}, "bader_charges_e": {"H117": -0.69}, "gap_eV": {"r²SCAN+rVV10": 2.84, "HSE06-D3(BJ)": 3.43}, "band_edges_from_the_vacuum_eV": {"r²SCAN+rVV10": {"highest_filled": -6.14, "lowest_empty": -3.3}, "HSE06-D3(BJ)": {"highest_filled": -6.51, "lowest_empty": -3.08}}, "dipole_e_Å": -1.05}, "the free molecule": {"bonded_neighbours_Å": {"Mo121": "F126 1.83, F127 1.83, F123 1.83, F125 1.83, F124 1.83, F122 1.83", "F123": "Mo121 1.83", "F125": "Mo121 1.83"}, "bader_charges_e": {"Mo121": 3.25, "F123": -0.54, "F125": -0.54}, "homo_lumo_gap_eV": {"r²SCAN+rVV10": 4.87, "HSE06-D3(BJ)": 6.23}}, "the bound molecule": {"bonded_neighbours_Å": {"H117": "Si93 1.49", "Mo121": "F126 1.83, F122 1.83, F127 1.83, F124 1.83, F123 1.83, F125 1.83", "F123": "Mo121 1.83", "F125": "Mo121 1.83"}, "bader_charges_e": {"H117": -0.68, "Mo121": 3.24, "F123": -0.56, "F125": -0.56, "sum over the atoms from the gas": -0.06}, "gap_eV": {"r²SCAN+rVV10": 0.04, "HSE06-D3(BJ)": 0.43}, "dipole_e_Å": -1.12}}, "vibrations": {"method": "r²SCAN+rVV10, harmonic, with imaginary wavenumbers written as negative", "moving_atoms": "F6Mo", "zero_point_energy_less_the_reactants_eV": 0.0, "wavenumbers_per_cm": [741, 729, 729, 700, 621, 617, 295, 291, 285, 254, 253, 252, 127, 126, 123, 37, 31, 28, 23, 10, 9]}, "positions_Å": "Si93 0.00 9.22 15.27; H117 0.00 9.22 16.76; Mo121 0.81 10.61 19.97; F122 0.06 11.86 21.07; F123 1.58 9.36 18.87; F124 1.63 11.94 19.01; F125 -0.64 10.71 18.86; F126 2.26 10.51 21.08; F127 -0.01 9.27 20.91"}, "reactions": [{"sort": "a swap of its F for the hydrogen of the face's Si–H", "equation": "Si–H* + MoF₆ → Si–F* + MoHF₅", "reacting_bonds": {"where_the_path's_search_began": "at a SiH bonded to three C", "bonds_to_form": ["Si95–F123", "Mo121–H119"], "bonds_to_break": ["Si95–H119"], "bonds_free_to_break_or_stay": ["Mo121–F123"]}, "outcome": "One saddle was found on the path.", "values": [{"quantity": "barrier, from the bound molecule to the highest saddle", "eV": {"r²SCAN+rVV10": 1.29, "HSE06-D3(BJ)": 1.35, "optB88-vdW": 1.36, "rev-vdW-DF2": 1.37}, "agreement": "The slab's 4 methods with dispersion span 0.08 eV, or 6% of r²SCAN+rVV10's value."}, {"quantity": "energy of the highest saddle, from the reactants apart", "eV": {"r²SCAN+rVV10": 1.06, "HSE06-D3(BJ)": 1.04, "optB88-vdW": 1.07, "rev-vdW-DF2": 1.17}, "agreement": "The slab's 4 methods with dispersion agree on the sign, and span 0.13 eV, or 12% of r²SCAN+rVV10's value."}, {"quantity": "reaction energy with all the products on the surface, from the reactants apart", "eV": {"r²SCAN+rVV10": -0.45, "HSE06-D3(BJ)": -0.69, "optB88-vdW": -0.39, "rev-vdW-DF2": -0.26}, "agreement": "The slab's 4 methods with dispersion agree on the sign, and span 0.43 eV, or 96% of r²SCAN+rVV10's value."}, {"quantity": "reaction energy with the by-product in the gas, from the reactants apart", "eV": {"r²SCAN+rVV10": -0.08, "HSE06-D3(BJ)": -0.23, "optB88-vdW": 0.02, "rev-vdW-DF2": 0.03}, "agreement": "The slab's 4 methods with dispersion lie on both sides of zero, and span 0.26 eV, about a value near zero."}, {"quantity": "desorption energy of the by-product, which includes the surface's relaxation afterwards, with no barrier searched for", "eV": {"r²SCAN+rVV10": 0.37, "HSE06-D3(BJ)": 0.45, "optB88-vdW": 0.41, "rev-vdW-DF2": 0.29}, "agreement": "The slab's 4 methods with dispersion agree on the sign, and span 0.16 eV, or 43% of r²SCAN+rVV10's value."}], "states": [{"state": "the path's start", "is": "a minimum", "energy_eV": -0.2, "lengths_Å": {"Si95–F123": 3.88, "Mo121–H119": 3.47, "Si95–H119": 1.49, "Mo121–F123": 1.83}, "bonded_neighbours_Å": {"Si95": "H119 1.49, C83 1.88, C80 1.88, C79 1.88", "H119": "Si95 1.49", "Mo121": "F122 1.83, F125 1.83, F124 1.83, F127 1.83, F123 1.83, F126 1.83", "F123": "Mo121 1.83"}, "bader_charges_e": {"Si95": 2.87, "H119": -0.68, "Mo121": 3.24, "F123": -0.56, "sum over the atoms from the gas": -0.05}, "gap_eV": {"r²SCAN+rVV10": 0.04, "HSE06-D3(BJ)": 0.41}, "dipole_e_Å": -1.12}, {"state": "the saddle", "is": "a saddle", "energy_eV": 1.06, "lengths_Å": {"Si95–F123": 2.16, "Mo121–H119": 1.91, "Si95–H119": 1.7, "Mo121–F123": 2.03}, "angles_deg": {"H119–Si95–F123": 62, "Mo121–F123–Si95": 103, "Si95–H119–Mo121": 131, "F123–Mo121–H119": 62}, "imaginary_wavenumber_per_cm": 196, "bonded_neighbours_Å": {"Si95": "H119 1.70, C83 1.86, C79 1.88, C80 1.89, F123 2.16", "H119": "Si95 1.70, Mo121 1.91", "Mo121": "F127 1.83, F124 1.84, F122 1.84, F125 1.84, F126 1.86, F123 2.03, H119 1.91", "F123": "Mo121 2.03, Si95 2.16"}, "bader_charges_e": {"Si95": 2.85, "H119": -0.5, "Mo121": 3.07, "F123": -0.73}, "gap_eV": {"r²SCAN+rVV10": 0.71, "HSE06-D3(BJ)": 1.39}, "dipole_e_Å": -1.38}, {"state": "the path's end", "is": "a minimum", "energy_eV": -0.45, "lengths_Å": {"Si95–F123": 1.62, "Mo121–H119": 1.67, "Si95–H119": 3.79, "Mo121–F123": 2.77}, "bonded_neighbours_Å": {"Si95": "F123 1.62, C79 1.86, C83 1.86, C80 1.86", "H119": "Mo121 1.67", "Mo121": "H119 1.67, F127 1.84, F122 1.84, F124 1.84, F125 1.84, F126 1.85", "F123": "Si95 1.62"}, "bader_charges_e": {"Si95": 3.04, "H119": -0.15, "Mo121": 2.91, "F123": -0.88}, "gap_eV": {"r²SCAN+rVV10": 1.02, "HSE06-D3(BJ)": 1.77}, "dipole_e_Å": -1.39}, {"state": "the surface after the step", "is": "a minimum", "lengths_Å": {"Si95–F123": 1.6}, "bonded_neighbours_Å": {"Si95": "F123 1.60, C79 1.86, C80 1.86, C83 1.86", "F123": "Si95 1.60"}, "bader_charges_e": {"Si95": 3.05, "F123": -0.88}, "gap_eV": {"r²SCAN+rVV10": 2.83, "HSE06-D3(BJ)": 3.41}, "band_edges_from_the_vacuum_eV": {"r²SCAN+rVV10": {"highest_filled": -6.32, "lowest_empty": -3.5}, "HSE06-D3(BJ)": {"highest_filled": -6.71, "lowest_empty": -3.29}}, "dipole_e_Å": -1.15}, {"state": "the leaving gas", "is": "a molecule of MoHF₅", "lengths_Å": {"Mo121–H119": 1.67}, "bonded_neighbours_Å": {"H119": "Mo121 1.67", "Mo121": "H119 1.67, F127 1.83, F125 1.84, F124 1.84, F126 1.84, F122 1.84"}, "bader_charges_e": {"H119": -0.15, "Mo121": 2.9}, "homo_lumo_gap_eV": {"r²SCAN+rVV10": 3.31, "HSE06-D3(BJ)": 4.54}}], "vibrations_at_its_top": {"method": "r²SCAN+rVV10, harmonic, with imaginary wavenumbers written as negative", "moving_atoms": "HF6MoSi", "zero_point_energy_less_the_reactants_eV": 0.0, "wavenumbers_per_cm": [1389, 1361, 779, 724, 709, 687, 674, 585, 515, 506, 429, 404, 371, 350, 328, 294, 278, 266, 213, 142, 115, 91, 72, 54, 48, 35, -177]}, "positions_Å": {"the saddle": "C79 4.44 4.62 14.72; C80 4.44 7.68 14.67; C83 7.11 6.15 14.72; Si95 5.35 6.16 15.31; H119 5.33 6.95 16.81; Mo121 5.39 6.26 18.59; F122 5.64 6.70 20.36; F123 5.77 4.98 17.07; F124 3.62 5.94 18.21; F125 5.37 4.58 19.35; F126 4.84 8.03 18.63; F127 7.17 6.57 18.35", "the surface after the step": "C79 4.44 4.61 14.66; C80 4.44 7.68 14.66; C83 7.10 6.15 14.66; Si95 5.33 6.15 15.23; F123 5.33 6.15 16.84"}}, {"sort": "exchange of its F with the face's Si–H", "equation": "Si–H* + MoF₆ → Si–MoF₅* + HF", "reacting_bonds": {"where_the_path's_search_began": "at a SiH bonded to three C, with that group's own hydrogen", "bonds_to_form": ["H119–F123", "Mo121–Si95"], "bonds_to_break": ["Si95–H119"], "bonds_free_to_break_or_stay": ["Mo121–F123"]}, "outcome": "One saddle was found on the path.", "doubts": ["Some of these results are doubtful; see the notes after them."], "values": [{"quantity": "barrier, from the bound molecule to the highest saddle", "eV": {"r²SCAN+rVV10": 2.43, "HSE06-D3(BJ)": 2.2, "optB88-vdW": 2.52, "rev-vdW-DF2": 2.48}, "agreement": "The slab's 4 methods with dispersion span 0.32 eV, or 13% of r²SCAN+rVV10's value."}, {"quantity": "energy of the highest saddle, from the reactants apart", "eV": {"r²SCAN+rVV10": 2.2, "HSE06-D3(BJ)": 1.89, "optB88-vdW": 2.22, "rev-vdW-DF2": 2.28}, "agreement": "The slab's 4 methods with dispersion agree on the sign, and span 0.39 eV, or 18% of r²SCAN+rVV10's value."}, {"quantity": "reaction energy with all the products on the surface, from the reactants apart", "eV": {"r²SCAN+rVV10": 1.46, "HSE06-D3(BJ)": 0.95, "optB88-vdW": 1.45, "rev-vdW-DF2": 1.53}, "agreement": "The slab's 4 methods with dispersion agree on the sign, and span 0.58 eV, or 40% of r²SCAN+rVV10's value."}, {"quantity": "reaction energy with the by-product in the gas, from the reactants apart", "eV": {"r²SCAN+rVV10": 1.69, "HSE06-D3(BJ)": 1.15, "optB88-vdW": 1.67, "rev-vdW-DF2": 1.72}, "agreement": "The slab's 4 methods with dispersion agree on the sign, and span 0.57 eV, or 34% of r²SCAN+rVV10's value."}, {"quantity": "desorption energy of the by-product, which includes the surface's relaxation afterwards, with no barrier searched for", "eV": {"r²SCAN+rVV10": 0.23, "HSE06-D3(BJ)": 0.21, "optB88-vdW": 0.22, "rev-vdW-DF2": 0.18}, "agreement": "The slab's 4 methods with dispersion agree on the sign, and span 0.05 eV, or 22% of r²SCAN+rVV10's value."}], "notes": ["Where two minima follow each other on the path, the saddle between them wasn't located. They can differ in conformation or in bonding.", "In optB88-vdW the atoms' moments differ much from r²SCAN+rVV10's in the saddle.", "In rev-vdW-DF2 the atoms' moments differ much from r²SCAN+rVV10's in the saddle."], "states": [{"state": "the saddle", "is": "a saddle", "energy_eV": 2.2, "lengths_Å": {"H119–F123": 0.99, "Mo121–Si95": 3.64, "Si95–H119": 2.28, "Mo121–F123": 2.24}, "angles_deg": {"Si95–H119–F123": 177, "Mo121–F123–H119": 83, "H119–Si95–Mo121": 38, "F123–Mo121–Si95": 62}, "imaginary_wavenumber_per_cm": 32, "bonded_neighbours_Å": {"Si95": "C83 1.88, C80 1.88, C79 1.89", "H119": "F123 0.99", "Mo121": "F125 1.83, F122 1.84, F127 1.84, F126 1.84, F124 1.86, F123 2.24", "F123": "H119 0.99, Mo121 2.24"}, "bader_charges_e": {"Si95": 2.15, "H119": 0.58, "Mo121": 2.83, "F123": -0.7}, "moments_muB": {"cell": 0.0, "Mo121": 0.5, "Si95": -0.29}, "gap_eV": {"r²SCAN+rVV10": 1.26, "HSE06-D3(BJ)": 2.05}, "dipole_e_Å": -1.53}, {"state": "the path's end", "is": "a minimum", "energy_eV": 1.46, "lengths_Å": {"H119–F123": 0.93, "Mo121–Si95": 2.85, "Si95–H119": 4.6, "Mo121–F123": 4.21}, "bonded_neighbours_Å": {"Si95": "C80 1.88, C83 1.88, C79 1.88, Mo121 2.85", "H119": "F123 0.93", "Mo121": "F122 1.83, F127 1.84, F124 1.84, F126 1.86, F125 1.88, Si95 2.85", "F123": "H119 0.93"}, "bader_charges_e": {"Si95": 2.33, "H119": 0.73, "Mo121": 2.56, "F123": -0.75}, "gap_eV": {"r²SCAN+rVV10": 0.79, "HSE06-D3(BJ)": 1.71}, "dipole_e_Å": -1.4}, {"state": "the surface after the step", "is": "a minimum", "lengths_Å": {"Mo121–Si95": 2.82}, "bonded_neighbours_Å": {"Si95": "C80 1.88, C83 1.88, C79 1.89, Mo121 2.82", "Mo121": "F127 1.84, F122 1.84, F125 1.84, F124 1.84, F126 1.86, Si95 2.82"}, "bader_charges_e": {"Si95": 2.31, "Mo121": 2.58}, "gap_eV": {"r²SCAN+rVV10": 0.94, "HSE06-D3(BJ)": 1.84}, "band_edges_from_the_vacuum_eV": {"r²SCAN+rVV10": {"highest_filled": -6.59, "lowest_empty": -5.65}, "HSE06-D3(BJ)": {"highest_filled": -7.08, "lowest_empty": -5.24}}, "dipole_e_Å": -1.29}], "notes_on_the_results": {"doubts": ["The single point of the saddle, whose energy is the one used, lies 0.07 eV below the run that made its structure, so the two are probably in different electronic states."]}}], "rates": {"about": "Rates are by transition-state theory, from each named method's energies on r²SCAN+rVV10's structures, with a value for each temperature. The spread is the range of the methods' logarithms. rev-vdW-DF2 and optB88-vdW are close kin, so their agreement shows little. Gases are ideal, with their translation, rigid rotation, symmetry number and spin. Calculated vibrations are r²SCAN+rVV10's harmonic ones, of the whole molecule and of the surface's light atoms that it engages. A small imaginary one counts as real, and any under 50 cm⁻¹ is raised to that. Estimated vibrations come from a rule of ours, which turns a gas's rigid motions into soft vibrations and is fitted to calculated ones, so their prefactors are only typical ones. On 919 calculated states, most of them outside that fit, it misses the free energy's thermal part by 12% on average (about 13-fold in a rate at 280 °C), and by far more with bulky ligands, so it's shifted to match a like calculated state where there is one. Every site is taken to cover 0.2 nm², to match the calculated one, to ignore its neighbours and to trap each molecule that strikes it while it's empty. Desorption follows from that by detailed balance. “At once” marks a constant over kT/h, about 10¹³ s⁻¹, where this theory fails and no spread is given. A reaction's rate is how fast an unreacted site is converted for good, if that were its only reaction. A product can fall back until its by-product leaves, or until a further step uses it up, which is assumed to take a second. Only the time that a site spends unreacted is counted, so a rate can exceed that step's. The rate includes the wait for a molecule, so it can't exceed the collisions, and methods that all reach that limit may still differ on the barrier. Tunnelling, other conformers and a weakly bound molecule's free gliding are left out, so the spread isn't the whole error. These are single steps on an ideal face, and not rates of growth.", "celsius": [150, 250, 350, 450], "gas_pressure_Pa": 10, "log10_collisions_with_a_site_per_second": [4.2, 4.2, 4.2, 4.1], "the_whole_molecule": {"vibrations": "calculated", "entropy_of_adsorption_J_per_mol_K_at_250_C_and_1_bar": -136, "desorption": {"log10_rate_constant_per_second": {"r²SCAN+rVV10": ["at once", "at once", "at once", "at once"], "rev-vdW-DF2": ["at once", "at once", "at once", "at once"], "optB88-vdW": [12.8, "at once", "at once", "at once"], "HSE06-D3(BJ)": [12.7, "at once", "at once", "at once"]}}, "log10_share_of_sites_taken_if_it_did_not_react": {"r²SCAN+rVV10": [-9.4, -9.7, -9.9, -10.1], "rev-vdW-DF2": [-9.7, -10.0, -10.2, -10.3], "optB88-vdW": [-8.6, -9.1, -9.4, -9.6], "HSE06-D3(BJ)": [-8.4, -9.0, -9.3, -9.5], "spread": [1.3, 1.0, 0.9, 0.8]}}, "reactions": [{"equation": "Si–H* + MoF₆ → Si–F* + MoHF₅", "vibrations": "calculated", "over_its_transition_state_from_the_bound_molecule": {"log10_prefactor_per_second_at_250_C": 11.2, "arrhenius_activation_energy_eV_at_250_C": {"r²SCAN+rVV10": 1.27, "rev-vdW-DF2": 1.35, "optB88-vdW": 1.34, "HSE06-D3(BJ)": 1.32}, "log10_rate_constant_per_second": {"r²SCAN+rVV10": [-3.9, -1.0, 0.9, 2.3], "rev-vdW-DF2": [-4.9, -1.8, 0.3, 1.8], "optB88-vdW": [-4.8, -1.8, 0.3, 1.8], "HSE06-D3(BJ)": [-4.6, -1.6, 0.5, 1.9], "spread": [1.0, 0.8, 0.6, 0.5]}}, "log10_reverse_rate_constant_per_second": {"r²SCAN+rVV10": [-5.6, -2.3, 0.0, 1.7], "rev-vdW-DF2": [-4.7, -1.5, 0.7, 2.2], "optB88-vdW": [-5.0, -1.8, 0.5, 2.1], "HSE06-D3(BJ)": [-8.2, -4.3, -1.7, 0.2], "spread": [3.5, 2.8, 2.4, 2.0]}, "desorption_of_its_by_product": {"log10_rate_constant_per_second": {"r²SCAN+rVV10": ["at once", "at once", "at once", "at once"], "rev-vdW-DF2": ["at once", "at once", "at once", "at once"], "optB88-vdW": ["at once", "at once", "at once", "at once"], "HSE06-D3(BJ)": [12.8, "at once", "at once", "at once"]}}, "log10_chance_that_a_colliding_molecule_reacts_before_it_leaves": {"r²SCAN+rVV10": [-17.5, -15.0, -13.2, -11.8], "rev-vdW-DF2": [-18.9, -16.0, -14.1, -12.6], "optB88-vdW": [-17.6, -15.0, -13.2, -11.9], "HSE06-D3(BJ)": [-17.3, -14.8, -13.0, -11.7], "spread": [1.6, 1.2, 1.1, 0.9]}, "log10_rate_per_site_per_second_if_it_were_the_only_reaction": {"r²SCAN+rVV10": [-13.3, -10.8, -9.0, -7.7], "rev-vdW-DF2": [-14.6, -11.8, -9.9, -8.5], "optB88-vdW": [-13.4, -10.8, -9.1, -7.8], "HSE06-D3(BJ)": [-13.0, -10.5, -8.8, -7.6], "spread": [1.6, 1.3, 1.1, 0.9]}}, {"equation": "Si–H* + MoF₆ → Si–MoF₅* + HF", "vibrations": "calculated and estimated", "over_its_transition_state_from_the_bound_molecule": {"log10_prefactor_per_second_at_250_C": 11.2, "log10_rate_constant_per_second": {"r²SCAN+rVV10": [-17.5, -12.0, -8.3, -5.6], "rev-vdW-DF2": [-18.1, -12.5, -8.7, -5.9], "optB88-vdW": [-18.6, -12.9, -9.0, -6.2], "HSE06-D3(BJ)": [-14.8, -9.8, -6.4, -4.0], "spread": [3.8, 3.1, 2.6, 2.2]}}, "log10_rate_per_site_per_second_if_it_were_the_only_reaction": {"r²SCAN+rVV10": [-26.9, -21.7, -18.2, -15.7], "rev-vdW-DF2": [-27.8, -22.5, -18.9, -16.2], "optB88-vdW": [-27.1, -21.9, -18.4, -15.8], "HSE06-D3(BJ)": [-23.2, -18.8, -15.7, -13.5], "spread": [4.6, 3.7, 3.2, 2.7]}}]}, "notes_on_the_results": {"doubts": ["It ends on a hexagonally stacked bilayer, which is one of this polytype's two sorts of terrace.", "In r²SCAN+rVV10 the bound molecule closes the slab's gap, so part of an electron has probably moved between them, and the binding may depend more than usual on the cell and the functional."]}, "run_times": ["placing of the adsorbate's starts, by geometry alone: 2 s on 4 vCPUs (AMD EPYC).", "relaxations with a learned potential, and not DFT, 2 runs (127 atoms): 4 to 35 s each on one shared H100.", "anneals by molecular dynamics, and relaxations with a learned potential, and not DFT, 3 runs (120 to 127 atoms): 38 to 56 s each on one shared H100.", "search for poses with the learned potential PET-MAD-S 1.6.0 and D3 (127 atoms): 914 s on 16 vCPUs (Intel Xeon).", "r²SCAN+rVV10 relaxation, with the learned potential PET-MAD choosing the steps, 13 runs (120 to 127 atoms): 43 to 373 s each on 16 vCPUs (AMD EPYC, Intel Xeon).", "r²SCAN+rVV10 single point, with a search for lower electronic states, 16 runs (120 to 127 atoms): 50 to 557 s each on 16 vCPUs (AMD EPYC, Intel Xeon).", "r²SCAN+rVV10 relaxation of a molecule in the DFT code, with the learned potential PET-MAD choosing the steps, 3 runs (2 to 7 atoms): 21 to 72 s each on 8 vCPUs (AMD EPYC, Intel Xeon).", "r²SCAN+rVV10 single point of a molecule in the DFT code, with a search for lower electronic states, 3 runs (2 to 7 atoms): 19 to 80 s each on 8 vCPUs (AMD EPYC, Intel Xeon).", "search for the step's paths with the learned potential PET-MAD and D3(BJ), 2 runs (127 atoms): 1,989 to 11,112 s each on 16 vCPUs (AMD EPYC).", "first guesses at the step's saddles with the learned potential PET-MAD and D3(BJ), 2 runs (127 atoms): 367 to 485 s each on 16 vCPUs (AMD EPYC).", "searches for saddles and their ends with a learned potential, and not DFT, 5 runs (127 atoms): 15 to 385 s each on one shared H100.", "turning groups about their bonds, with no energies: 4 s on 4 vCPUs (AMD EPYC).", "checks of the proposed structures with the learned potential PET-MAD and D3(BJ) (127 atoms): 121 s on 8 vCPUs (AMD EPYC).", "r²SCAN+rVV10 search for saddles and their ends in the DFT code, with the learned potential PET-MAD choosing the steps, 3 runs (127 atoms): 559 to 10,763 s each on 32 vCPUs (AMD EPYC, Intel Xeon).", "rev-vdW-DF2 single point of a molecule in the DFT code, with a search for lower electronic states, 3 runs (2 to 7 atoms): 16 to 22 s each on 8 vCPUs (AMD EPYC, Intel Xeon).", "optB88-vdW single point of a molecule in the DFT code, with a search for lower electronic states, 3 runs (2 to 7 atoms): 17 to 43 s each on 8 vCPUs (AMD EPYC, Intel Xeon).", "HSE06-D3(BJ) single point of a molecule in the DFT code, with a search for lower electronic states (7 atoms): 9 s on one H200.", "HSE06-D3(BJ) single point of a molecule in the DFT code, with a search for lower electronic states, 2 runs (2 to 7 atoms): 24 to 38 s each on 8 vCPUs (AMD EPYC, Intel Xeon).", "rev-vdW-DF2 single point, with a search for lower electronic states, 2 runs (120 to 127 atoms): 41 to 55 s each on 16 vCPUs (AMD EPYC).", "optB88-vdW single point, with a search for lower electronic states, 2 runs (120 to 127 atoms): 28 to 328 s each on 16 vCPUs (AMD EPYC, Intel Xeon).", "HSE06-D3(BJ) single point, with a search for lower electronic states, 2 runs (120 to 127 atoms): 236 to 285 s each on 16 vCPUs (Intel Xeon).", "rev-vdW-DF2 single points on 4 structures in the DFT code, with a search for lower electronic states, 2 runs (127 atoms): 160 to 268 s each on 16 vCPUs (AMD EPYC).", "optB88-vdW single points on 4 structures in the DFT code, with a search for lower electronic states, 2 runs (127 atoms): 235 to 584 s each on 16 vCPUs (Intel Xeon).", "HSE06-D3(BJ) single points on 4 structures in the DFT code, with a search for lower electronic states, 2 runs (127 atoms): 721 to 1,073 s each on 16 vCPUs (AMD EPYC, Intel Xeon).", "r²SCAN+rVV10 force constants by finite differences in the DFT code, 5 runs (120 to 127 atoms): 99 to 1,234 s each on 16 vCPUs (AMD EPYC, Intel Xeon).", "r²SCAN+rVV10 force constants by finite differences in the DFT code, 2 runs (7 atoms): 161 to 204 s each on 8 vCPUs (AMD EPYC)."]}